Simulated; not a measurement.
{"formula": "FeAsP", "space_group": "Pmn2_1", "property": "electric field gradients and quadrupole couplings", "method": {"name": "r²SCAN", "program": "our DFT code", "known_error": "In our tests on 74 crystals, 83 quadrupole couplings of various elements lay typically 10% from the measured ones, and within 25% four times in five, though small ones can be far off."}, "notes": ["The gradients are for atoms at rest. Vzz is the tensor's principal value of largest size. A coupling is the size of eQVzz/h, for the isotope's tabulated quadrupole moment Q (Stone, IAEA, INDC(NDS)-0833, 2021).", "The remaining notes are on the crystal's structure and ground state.", "r²SCAN puts the magnetic metals Cr, Fe and Co too low in energy beside many of their compounds, so one that has been made can seem unstable, most of all where that element is among its competing phases."], "caution": "Some of these results are doubtful; see the notes after them.", "structure": {"cell": {"a": 2.797, "b": 5.095, "c": 5.797}, "sites": [["Fe", "2a", 0, 0.2327, 0], ["As", "2a", 0, 0.4207, 0.3725], ["P", "2a", 0, 0.0697, 0.6404]], "relaxed_in": "r²SCAN", "starting_structure": "a calculated one from the Alexandria database"}, "values": {"sites": {"Fe": {"Vzz_1e21_V_per_m2": 10.3, "asymmetry": 0.98}, "As": {"Vzz_1e21_V_per_m2": -18.0, "asymmetry": 0.84, "Vzz_axis": "at 15° to its shortest bond (to Fe)", "isotope": "75As", "quadrupole_coupling_size_MHz": 136, "highest_NQR_line_MHz": 75.4}, "P": {"Vzz_1e21_V_per_m2": -8.49, "asymmetry": 0.35}}}, "ground_state": {"method": "r²SCAN", "program": "our DFT code", "energy_above_hull_meV_per_atom": 31, "magnetic_order": "none"}, "repeats": [{"of": "a calculation of field gradients", "report": ["Electric field gradients at As, by VASP in r²SCAN, for the crystal at rest. Vzz is the tensor's principal value of largest size, in 10²¹ V/m², and η its asymmetry. C_Q is the size of eQVzz/h, for ⁷⁵As, which has spin 3/2 and Q = +311 mb. Every atom is held where it was in our DFT code's calculation of the field gradients.", "As: Vzz = −17.3 at 15° to its shortest bond (to Fe) and η = 0.83, so ⁷⁵As has C_Q = 130 MHz and its NQR line at 72.0 MHz.", "Vzz at other sites: Fe +10.4 (with η = 0.96, so of unsure sign), P −8.46.", "In our tests in r²SCAN, gradients of over 10²¹ V/m² differed between the two codes by 2.5% in the median, and by 14% or more at one site in ten.", "The number of sites follows from the structure, which the repeat holds, so it isn't checked."]}], "notes_on_the_results": {"notes": ["By Löwdin's projections, As's p orbital along the axis of Vzz holds 1.31 electrons, and the two across it 1.05 each on average. These counts move charge from anions to cations, so they compare only between sites with like neighbours, and to about 0.03 electron. In our tests such counts followed large changes of a gradient, but not always those of about 10%.", "Where the asymmetry is near 1, Vzz's sign and axis say little.", "The remaining notes are on the crystal's structure and ground state.", "At its size, the gap in r²SCAN is typically 20 to 40% too narrow, by our tests, and can be under half the real one."]}, "run_times": {"this_property": ["Our DFT code, r²SCAN single point with electric field gradients (6 atoms, 480 k-points): 14 s on 4 vCPUs (AMD EPYC).", "Our DFT code, r²SCAN single point (6 atoms, 480 k-points): 21 s on 4 vCPUs (AMD EPYC).", "Together these used 2.3 vCPU-minutes."]}}